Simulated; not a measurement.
{"formula": "PtAuZn4", "space_group": "C2/m", "property": "plasma frequency and Fermi velocity", "method": {"name": "r²SCAN", "program": "The DFT code and BoltzTraP2 26.3.1", "known_error": "In our tests on 28 metals, its plasma frequencies missed the measured ones by 13% in the median and were mostly too high, most of all in the magnets Fe and FeSn, at 1.7 and 2.6 times the measured."}, "notes": ["BoltzTraP2 interpolated the bands from 1748 irreducible k-points. The sums over the Fermi surface are at 300 K, without spin–orbit coupling. The plasma frequency is Drude's, unscreened. All electrons are taken to have one mean free path λ, which isn't calculated. Correlations that make electrons heavier are left out."], "values": {"plasma_frequency_eV": 7.48, "rms_fermi_velocity_1e5_m_per_s": 10.5, "resistivity_times_mean_free_path_1e-16_ohm_m2": 9.83, "lowest_plasma_frequency_eV": 6.57, "highest_plasma_frequency_eV": 8.21, "resistivity_times_mean_free_path_along_best_axis_1e-16_ohm_m2": 8.56, "resistivity_times_mean_free_path_along_worst_axis_1e-16_ohm_m2": 11.2}, "structure": {"cell": {"a": 9.019, "b": 2.907, "c": 7.312, "beta": 113.86}, "sites": [["Pt", "2a", 0, 0, 0], ["Au", "2c", 0, 0, 0.5], ["Zn", "4i", 0.3321, 0, 0.6741], ["Zn", "4i", 0.3337, 0, 0.1591]], "relaxed_in": "r²SCAN", "starting_structure": "a calculated one from the Alexandria database"}, "ground_state": {"method": "r²SCAN", "program": "dft", "energy_above_hull_meV_per_atom": 55, "magnetic_order": "none"}, "notes_on_the_results": {"notes": ["The plasma frequency is 8.21 eV at 7° from a, 7.57 at 7° from the normal to the ab plane and 6.57 along b, with a root mean square of 7.48. On their own k-mesh, these sums have 0.29 states per eV and atom at the Fermi level.", "The resistivity times λ is 8.56 × 10⁻¹⁶ Ω m² at 11° from a, 10.1 at 11° from the normal to the ab plane and 11.2 along b, with a harmonic mean of 9.83."]}, "run_times": {"this_property": ["r²SCAN single point with band energies, 5 runs (6 atoms, 588 k-points): from 10 s (bands at 320 k-points) to 24 s (bands at 1,748 k-points) on 16 vCPUs (AMD EPYC), summing to 68 s.", "BoltzTraP2, band interpolation and Boltzmann transport, 3 runs (6 atoms, 4 bands): from 9 s (257 irreducible k-points) to 18 s (1,748 irreducible k-points) on 4 vCPUs (Intel Xeon), summing to 36 s.", "Together these used 21 vCPU-minutes."]}}